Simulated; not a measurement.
{"formula": "EuIBr", "space_group": "Pnma", "property": "lattice thermal conductivity", "of": {"temperature_K": 600}, "method": {"name": "the phonons' Boltzmann equation with three-phonon, four-phonon and isotope scattering but none by spins, and wave-like tunnelling between branches, on forces from r²SCAN+rVV10", "program": "The DFT code, phono3py 4.13 and FourPhonon 1.3, with our own scripts for the force constants", "known_error": "In our test of r²SCAN near 300 K on 7 crystals with such strongly damped phonons, it was typically a factor of 1.4 from the measured value, and mostly too low. None of those was a metal or a magnet, or held hydrogen."}, "notes": ["The conductivity is a mean over directions, for the perfect lattice as it is at 0 K, whether or not that survives to this temperature.", "The force constants were fitted to the forces in 118 randomly displaced supercells, with Born charges found by perturbation theory with PBEsol+U, on the crystal as relaxed in that, with a U of 8.8 eV on Eu.", "The forces are those of the ferromagnetic state that was calculated, at 0 K. Heat that the spins carry is left out, and so is their scattering of phonons. That scattering would lower the lattice's part, above all where the spins are disordered. In our test at 300 K, MnF₂, MnO and MnTe, and NiO and Fe₂O₃ with a U, came out at 0.7 to 1.4 times their measured conductivities, but Cr₂O₃ at 3.4 times.", "The strongest bonds set the cubic forces' share, which says little of a loosely held atom.", "The carriers' medians are weighted by the heat that each mode carries, and that of the free path needn't be the product of the other two. These medians follow whichever modes still carry the heat, so more scattering can raise them.", "Branches are counted from the lowest at each wavevector.", "The phonons' mesh has 637 wavevectors, and a listed mode's share of the heat is that of all its equivalent wavevectors together. The modes nearest Γ also stand for the longer waves that the mesh misses, so their shares, and those of the lowest frequencies, depend on the mesh. The four-phonon rates are sampled at random, so the lifetime and share of a mode that is scattered mostly that way can be far off.", "Tunnelling between branches is in the conductivity, and is left out of the shares of the heat and of the medians.", "The heat capacity and the diffusivity too are the vibrations' alone.", "Wavevectors q are in the reciprocal axes of the conventional cell.", "The values leave out spin–orbit coupling.", "The remaining notes are on the crystal's structure and ground state.", "r²SCAN can make the volume of a compound of divalent Eu 5% too small.", "r²SCAN puts europium's filled 4f states too high, so the real gap may be much wider than r²SCAN's.", "With spin–orbit coupling a gap in r²SCAN+rVV10 is usually too narrow, so it needn't be nearer the real one than the gap without.", "r²SCAN+rVV10 can choose the wrong magnetic order, or give one to a crystal that really has none."], "caution": "Some of these results are doubtful; see the notes after them.", "values": {"conductivity_W_per_m_K": 0.46, "conductivity_by_axis_W_per_m_K": {"a": 0.48, "b": 0.46, "c": 0.45}, "isotopically_pure_conductivity_W_per_m_K": 0.46, "conductivity_in_100_nm_grains_W_per_m_K": 0.44, "conductivity_by_axis_within_one_100_nm_grain_W_per_m_K": {"a": 0.45, "b": 0.44, "c": 0.42}, "frequency_below_which_heat_is_carried_in_100_nm_grains_cm-1": {"50%": 37, "90%": 75}, "percent_of_heat_by_the_lowest_three_branches_in_100_nm_grains": 61, "lattice_thermal_diffusivity_mm2_per_s": 0.36, "isochoric_heat_capacity_MJ_per_m3_K": 1.29, "heat_carriers": {"median_free_path_nm": 3.8, "median_speed_km_per_s": 1.6, "median_lifetime_ps": 2.1, "percent_of_heat_capacity_that_carries_half_the_heat": 2.1}, "frequency_below_which_heat_is_carried_cm-1": {"50%": 35, "90%": 73}, "percent_of_heat_by_frequency_cm-1": {"0 to 20": 20, "20 to 30": 21, "30 to 40": 18, "40 to 50": 14, "50 to 60": 10, "60 to 70": 6, "70 to 80": 4, "80 to 90": 3, "over 90": 4}, "percent_of_heat_by_branch": {"1": 20, "2": 18, "3": 24, "4": 5, "5": 7, "6": 3, "7 to 36": 23}, "modes_that_carry_the_most_heat": [{"branch": 3, "at": "q = (1/7, 0, 0)", "equivalent_wavevectors": 2, "frequency_cm-1": 17, "speed_km_per_s": 2.9, "lifetime_ps": 12, "percent_of_heat": 2.3}, {"branch": 3, "at": "q = (1/7, 1/13, 1/7)", "equivalent_wavevectors": 8, "frequency_cm-1": 29, "speed_km_per_s": 3.0, "lifetime_ps": 3.9, "percent_of_heat": 2.2}, {"branch": 3, "at": "q = (0, 1/13, 1/7)", "equivalent_wavevectors": 4, "frequency_cm-1": 23, "speed_km_per_s": 3.1, "lifetime_ps": 6.0, "percent_of_heat": 1.9}, {"branch": 3, "at": "q = (0, 0, 1/7)", "equivalent_wavevectors": 2, "frequency_cm-1": 15, "speed_km_per_s": 3.0, "lifetime_ps": 12, "percent_of_heat": 1.9}, {"branch": 3, "at": "q = (1/7, 1/13, 0)", "equivalent_wavevectors": 4, "frequency_cm-1": 25, "speed_km_per_s": 3.1, "lifetime_ps": 5.4, "percent_of_heat": 1.8}, {"branch": 3, "at": "q = (0, 1/13, 0)", "equivalent_wavevectors": 2, "frequency_cm-1": 15, "speed_km_per_s": 2.7, "lifetime_ps": 12, "percent_of_heat": 1.7}, {"branch": 3, "at": "q = (1/7, 0, 1/7)", "equivalent_wavevectors": 4, "frequency_cm-1": 22, "speed_km_per_s": 2.9, "lifetime_ps": 6.0, "percent_of_heat": 1.7}, {"branch": 1, "at": "q = (1/7, 1/13, 1/7)", "equivalent_wavevectors": 8, "frequency_cm-1": 13, "speed_km_per_s": 1.6, "lifetime_ps": 7.2, "percent_of_heat": 1.1}], "heat_capacity_weighted_anharmonic_linewidth_percent_of_frequency": 7.8, "that_linewidth_without_four_phonon_scattering_percent": 5.1, "cubic_forces_at_classical_thermal_displacements_percent_of_harmonic": 28, "four_phonon_percent_of_heat_carrying_phonons_scattering": 20, "tunnelling_percent_of_conductivity": 32}, "structure": {"cell": {"a": 8.339, "b": 4.743, "c": 9.686}, "sites": [["Eu", "4c", 0.2265, 0.25, 0.1291], ["I", "4c", 0.4734, 0.25, 0.8327], ["Br", "4c", 0.3554, 0.25, 0.4356]], "relaxed_in": "r²SCAN+rVV10", "starting_structure": "a measured one from the Crystallography Open Database"}, "ground_state": {"method": "r²SCAN+rVV10", "program": "dft", "energy_above_hull_meV_per_atom": 0, "magnetic_order": "ferromagnetic"}, "notes_on_the_results": {"notes": ["The conductivity would be 20% higher without four-phonon scattering, and unchanged in the relaxation-time approximation.", "Our own correction for the longest sound waves, which phono3py's mesh samples poorly, gives 6% of the conductivity.", "The grains' walls are taken to scatter every phonon. The conductivity in grains includes 0.15 W/(m K) of tunnelling, which was calculated again with the walls' scattering added to the modes' widths. The values by axis within one grain include tunnelling.", "Tunnelling isn't calculated again for the mean values without four-phonon scattering and with one isotope of each element, but is held at 0.15 W/(m K).", "By the fitted force constants, the lowest optical mode at Γ is 45 cm⁻¹, with 85% of its kinetic energy on Eu; and the lowest mode of the waves that double the cell, at q = (0, 0, 1/2), is 27 cm⁻¹, moving the atoms mostly along a, with 46% of its kinetic energy on Eu, 34% on I and 20% on Br. Under 40 cm⁻¹ the fit can be off by tens of cm⁻¹, and can hide a weak instability. A mode can be low because its atoms are heavy, so these shares needn't show which atom is held most loosely.", "At 600 K its phonons are strongly damped. Heat then also shifts their frequencies, which is left out, and can change the value by a third or more.", "A separate calculation of its harmonic spectrum, by frozen waves, found no imaginary mode at its own wavevectors."]}, "run_times": {"this_property": ["Drawing of randomly displaced supercells: 1 s on 4 vCPUs (Intel Xeon).", "r²SCAN+rVV10 single point, 122 runs (spin-polarised): from 25 s (36 atoms, 2×2×2 k-mesh) to 2.2 min (60 atoms, 2×2×2 k-mesh) on 16 vCPUs, summing to 92 min.", "PBEsol+U single point, 2 runs (12 atoms, spin-polarised): 18 s (45 k-points) and 40 s (108 k-points) on 4 vCPUs (AMD EPYC).", "PBEsol+U relaxation (12 atoms, 45 k-points, spin-polarised, 5 steps): 16 s on 16 vCPUs (AMD EPYC).", "PBEsol+U single point with band energies (12 atoms, 108 k-points, bands at 54 k-points, spin-polarised): 25 s on 16 vCPUs (AMD EPYC).", "PBEsol+U single point with band energies (12 atoms, 108 k-points, bands at 14 k-points, spin-polarised): 33 s on 4 vCPUs (AMD EPYC).", "PBEsol+U DFPT permittivity and Born charges with their ground state (12 atoms, 54 k-points, further k-points of its own for the field's response, spin-polarised): 47 s on 16 vCPUs (AMD EPYC).", "phono3py and FourPhonon, phonon Boltzmann transport with three-phonon scattering and randomly sampled four-phonon processes, after a fit of force constants to given forces (12 atoms, 637 three-phonon q-points): 2.2 min on 16 vCPUs (AMD EPYC).", "Together these used 26 vCPU-hours."]}}